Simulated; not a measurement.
{"formula": "Ag2SbSe2S", "space_group": "Cmc2_1", "property": "relaxed structure and formation energy", "method": {"name": "r²SCAN+rVV10", "program": "dft"}, "notes": ["The values with spin–orbit coupling rest on a further run, with no atom moved. All the others leave it out.", "The hull is built from a list of measured and predicted phases of these elements, in the same method. Most of those were relaxed by a learned potential and then loosely by DFT, which in a few left the potential's cell as it was.", "In our tests the cohesive energies of 22 transition metals missed by 0.4 eV per atom on average, and a compound carries its elements' errors in proportion.", "The states at the Fermi level are averaged over about 0.1 eV.", "The formation energy is relative to fcc Ag, rhombohedral Sb, trigonal Se and orthorhombic S₈.", "Our list of phases has no other structure of this formula, so none was compared."], "caution": "Some of these results are doubtful; see the notes after them.", "structure": {"cell": {"a": 11.783, "b": 6.678, "c": 7.481}, "sites": [["Ag", "8b", 0.1742, 0.2731, 0], ["Sb", "4a", 0, 0.2267, 0.4987], ["Se", "8b", 0.1648, 0.0836, 0.2995], ["S", "4a", 0, 0.4379, 0.8813]], "relaxed_in": "r²SCAN+rVV10", "before_relaxation": {"source": "a calculated one from the Alexandria database", "space_group": "Cmc2_1", "cell": {"a": 12.47, "b": 7.206, "c": 7.496}, "sites": [["Ag", "8b", 0.159, 0.1844, 0], ["Sb", "4a", 0, 0.3191, 0.4898], ["Se", "8b", 0.1665, 0.1566, 0.354], ["S", "4a", 0, 0.3664, 0.8662]]}}, "values": {"formation_energy_eV_per_atom": -0.098, "energy_above_hull_meV_per_atom": 101, "cohesive_energy_eV_per_atom": 3.03, "band_gap_eV": 0.0, "states_at_fermi_level_per_eV_per_atom": 0.77, "unenhanced_sommerfeld_coefficient_mJ_per_K2_per_mol_of_atoms": 1.82, "density_g_per_cm3": 5.95, "volume_Å3_per_atom": 24.52, "magnetic_order": "none", "formation_energy_with_spin_orbit_eV_per_atom": -0.095, "band_gap_with_spin_orbit_eV": 0.0, "states_at_fermi_level_with_spin_orbit_per_eV_per_atom": 0.75, "dimensions_of_bonding": 3, "is_polar": true, "nearest_neighbours_Å": {"Sb–S": 2.41, "Ag–S": 2.49, "Ag–Se": 2.58}, "neighbours": {"Ag": "1 S at 2.49 Å and 3 Se (1 at 2.58, 1 at 2.60 and 1 at 2.82 Å) [AgSSe₃, with angles of 92 to 136°]", "Sb": "2 S at 2.41 and 3.19 Å and 2 Se at 2.63 Å [SbSSe₂ trigonal pyramid]", "Se": "3 Ag (1 at 2.58, 1 at 2.60 and 1 at 2.82 Å) and 1 Sb at 2.63 Å", "S": "2 Sb at 2.41 and 3.19 Å and 2 Ag at 2.49 Å"}, "shortest_distances_of_other_pairs_Å": {"Ag–Ag": 3.79, "Ag–Sb": 3.84}, "lowest_mixture_of_other_formulas": [{"formula": "AgSbSe2", "space_group": "C2/c", "share_of_atoms": 0.444, "formation_energy_eV_per_atom": -0.231, "structure_is_by_analogy": true}, {"formula": "Ag3SbS3", "space_group": "P2_1/c", "share_of_atoms": 0.389, "formation_energy_eV_per_atom": -0.21, "structure_is_from": "the Materials Project"}, {"formula": "AgSe2", "space_group": "Pa-3", "share_of_atoms": 0.167, "formation_energy_eV_per_atom": -0.088, "structure_is_by_analogy": true}], "energy_above_that_mixture_meV_per_atom": 101}, "notes_on_the_results": {"notes": ["DFT reaches this structure both by itself and after a learned potential has taken the relaxation's first steps. No distortion of lower symmetry was looked for, except any that an order of spins or orbitals brings, so the crystal may be unstable against one.", "The crystal's relaxation moved far from the starting structure.", "Through its 3 Se and 1 S, Ag shares corners with 7 Ag (Ag–Se/S–Ag 89 to 151°) and 5 Sb. Through its 2 Se and 2 S, Sb shares corners with 10 Ag and 2 Sb (Sb–S–Sb 138°).", "No lower state came from starting with parallel or opposed spins."], "on_the_method": {"known_error": "On compounds with a large volume per atom in our tests, it missed measured formation enthalpies by 0.06 eV per atom and volumes by 1.7% on average. Its competing phases and elements may have used any of our builds. Put on one zero, their energies agreed within 0.13 meV per atom in nine of ten, but about one magnetic run in fifty ended in another state."}}, "run_times": {"relaxation_and_ground_state": ["The learned potential PET-MAD, first guess at the structure, which DFT may not use (12 atoms): 12 s on 4 vCPUs (Intel Xeon).", "r²SCAN+rVV10 single point, 4 runs (12 atoms): from 16 s (135 k-points, light settings) to 23 s (36 k-points, spin-polarised) on 4 vCPUs (AMD EPYC), summing to 81 s.", "r²SCAN+rVV10 single point, 9 runs: from 14 s (12 atoms, 135 k-points, spin-polarised, light settings) to 24 s (24 atoms, 72 k-points, spin-polarised, light settings) on 16 vCPUs (AMD EPYC), summing to 2.6 min.", "r²SCAN+rVV10 relaxation, 4 runs (12 atoms): from 8 s (48 k-points, 2 steps) to 43 s (135 k-points, 13 steps) on 16 vCPUs (AMD EPYC), summing to 91 s.", "r²SCAN+rVV10 single point with band energies (12 atoms, 144 k-points, bands at 137 k-points): 26 s on 16 vCPUs (AMD EPYC).", "r²SCAN+rVV10 single point with density of states (12 atoms, 90 k-points, 720-point k-mesh for the density of states): 21 s on 16 vCPUs (AMD EPYC).", "r²SCAN+rVV10+SOC single point with density of states (12 atoms, 90 k-points, 720-point k-mesh for the density of states): 66 s on 16 vCPUs (AMD EPYC).", "Together these used 1.7 vCPU-hours."]}}